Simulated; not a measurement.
{"formula": "C16H28N10O10Zn", "space_group": "P-1", "property": "relaxed structure and formation energy", "method": {"name": "r²SCAN+rVV10", "program": "dft", "known_error": "On molecular and organic crystals with hydrogen in our tests, none with a Hubbard U, it put 14 formation energies 0.1 eV per atom below their measured enthalpies, and made volumes 5% too small, on average. Its competing phases and elements may have used any of our builds. Put on one zero, their energies agreed within 0.13 meV per atom in nine of ten, but about one magnetic run in fifty ended in another state."}, "notes": ["The hull is built from a list of measured and predicted phases of these elements, in the same method. Most of those were relaxed by a learned potential and then loosely by DFT, which in a few left the potential's cell as it was.", "The formation energy leaves out zero-point energy, which matters with so much hydrogen.", "The cohesive energy is relative to free atoms, and not to free molecules.", "An organic compound can lie far above the hull and still keep, since its bonds change only over high barriers.", "The groups are judged by their atoms' distances, and leave out bonds to metals.", "A label such as C1 counts that element's sites, in the structure's order.", "The formation energy is relative to hcp Zn, graphite, O₂ molecules, N₂ molecules and H₂ molecules.", "Our list of phases has no other structure of this formula, so none was compared.", "In a crystal of molecules, the gap in r²SCAN+rVV10 was typically 35 to 45% narrower than by G₀W₀ in our tests."], "values": {"formation_energy_eV_per_atom": -0.426, "energy_above_hull_meV_per_atom": 191, "cohesive_energy_eV_per_atom": 4.53, "band_gap_eV": 4.07, "gap_is_direct": true, "least_direct_gap_eV": 4.07, "density_g_per_cm3": 1.7, "volume_Å3_per_atom": 8.83, "magnetic_order": "none", "covalent_groups_of_non_metals_per_formula_unit": {"C8H8N5O2": 2, "H2O": 6}, "dimensions_of_bonding": 0, "is_polar": false, "nearest_neighbours_Å": {"O–H": 0.97, "C–H": 1.08, "C–O": 1.25, "N–N": 1.31, "C–N": 1.32, "Zn–O": 2.1}, "neighbours": {"Zn": "4 O (2 at 2.10 and 2 at 2.12 Å) and 2 N at 2.13 Å [ZnO₄N₂ octahedron]", "C1": "1 H at 1.08 Å and 2 N at 1.32 and 1.35 Å (N–C–N 111°)", "C2 and C8": "2 H at 1.09 Å (108° apart), 1 N at 1.44 to 1.46 Å and 1 C at 1.49 to 1.53 Å (N–C–C 111 to 115°)", "C3, C5 and C6": "1 H at 1.08 Å, 1 C at 1.37 to 1.38 Å and 1 N at 1.35 to 1.37 Å (C–C–N 105 to 109°)", "C4": "1 N at 1.36 Å and 2 C at 1.38 and 1.49 Å", "C7": "2 O at 1.25 and 1.26 Å (125° apart) and 1 C at 1.53 Å", "O1": "2 H at 0.97 and 0.98 Å (107° apart)", "O2 and O3": "2 H at 0.98 to 0.99 Å (106° apart) and 1 Zn at 2.10 to 2.12 Å", "O4 and O5": "1 C at 1.25 to 1.26 Å", "N1": "2 C at 1.32 and 1.37 Å (106° apart) and 1 Zn at 2.13 Å", "N2": "3 C (1 at 1.35, 1 at 1.37 and 1 at 1.46 Å)", "N3": "1 N at 1.31 Å and 1 C at 1.36 Å (N–N–C 110°)", "N4": "2 N at 1.31 and 1.34 Å (107° apart)", "N5": "1 N at 1.34 Å and 2 C at 1.35 and 1.44 Å", "H1, H2, H7, H8, H11, H12, H13 and H14": "1 C at 1.08 to 1.09 Å", "H3, H6, H9 and H10": "1 O at 0.98 to 0.99 Å, facing 1 O at 1.65 to 1.75 Å (O–H···O 163 to 176°)", "H4": "1 O at 0.98 Å, facing 1 N at 1.80 Å (O–H···N 171°)", "H5": "1 O at 0.97 Å, facing 1 O at 1.84 Å (O–H···O 162°)"}, "lowest_mixture_of_other_formulas": [{"formula": "NH4CH2O2N", "space_group": "Ibam", "share_of_atoms": 0.761, "formation_energy_eV_per_atom": -0.731, "structure_is_from": "the Materials Project"}, {"formula": "C", "share_of_atoms": 0.169}, {"formula": "C3H6N6", "space_group": "P2_1/c", "share_of_atoms": 0.038, "formation_energy_eV_per_atom": -0.23}, {"formula": "ZnO", "space_group": "P6_3mc", "share_of_atoms": 0.031, "formation_energy_eV_per_atom": -1.665, "structure_is_from": "the Materials Project"}], "energy_above_that_mixture_meV_per_atom": 191}, "structure": {"cell": {"a": 7.499, "b": 8.998, "c": 9.03, "alpha": 95.75, "beta": 107.03, "gamma": 96.01}, "sites": [["Zn", "1a", 0, 0, 0], ["C", "2i", 0.0737, 0.8569, 0.3089], ["C", "2i", 0.14, 0.7894, 0.5808], ["C", "2i", 0.2479, 0.0731, 0.3519], ["C", "2i", 0.255, 0.6633, 0.5968], ["C", "2i", 0.275, 0.0224, 0.4935], ["C", "2i", 0.4002, 0.6367, 0.7212], ["C", "2i", 0.4367, 0.3145, 0.8612], ["C", "2i", 0.4519, 0.6008, 0.2297], ["O", "2i", 0.0132, 0.5428, 0.8214], ["O", "2i", 0.1161, 0.2286, 0.0614], ["O", "2i", 0.248, 0.9584, 0.944], ["O", "2i", 0.3102, 0.3759, 0.898], ["O", "2i", 0.4808, 0.1879, 0.8933], ["N", "2i", 0.1219, 0.9688, 0.2373], ["N", "2i", 0.1634, 0.885, 0.4642], ["N", "2i", 0.211, 0.5398, 0.4867], ["N", "2i", 0.3191, 0.4389, 0.5363], ["N", "2i", 0.435, 0.4976, 0.6781], ["H", "2i", 0.0246, 0.2437, 0.7458], ["H", "2i", -0.0088, 0.7425, 0.5472], ["H", "2i", 0.05, 0.3065, 0.0995], ["H", "2i", 0.0544, 0.489, 0.2904], ["H", "2i", 0.1322, 0.5029, 0.844], ["H", "2i", 0.1863, 0.2779, 0.999], ["H", "2i", 0.1737, 0.8606, 0.6931], ["H", "2i", 0.3057, 0.178, 0.3254], ["H", "2i", 0.3285, 0.0481, 0.9339], ["H", "2i", 0.3305, 0.9017, 0.0154], ["H", "2i", 0.3612, 0.0689, 0.6105], ["H", "2i", 0.3244, 0.5348, 0.1479], ["H", "2i", 0.4109, 0.6801, 0.3086], ["H", "2i", 0.4753, 0.7021, 0.8331]], "relaxed_in": "r²SCAN+rVV10", "before_relaxation": {"source": "a measured one from the Crystallography Open Database", "space_group": "P-1", "cell": {"a": 7.788, "b": 9.038, "c": 9.19, "alpha": 94.47, "beta": 107.49, "gamma": 95.27}, "sites": [["Zn", "1a", 0, 0, 0], ["C", "2i", 0.0728, 0.8655, 0.3109], ["C", "2i", 0.1448, 0.7939, 0.5788], ["C", "2i", 0.2445, 0.0707, 0.3446], ["C", "2i", 0.2551, 0.6665, 0.5961], ["C", "2i", 0.275, 0.0198, 0.4838], ["C", "2i", 0.3906, 0.6352, 0.7192], ["C", "2i", 0.4271, 0.3095, 0.8589], ["C", "2i", 0.4652, 0.6029, 0.2275], ["O", "2i", 0.0111, 0.5449, 0.8159], ["O", "2i", 0.0992, 0.2291, 0.0487], ["O", "2i", 0.2475, 0.9635, 0.9536], ["O", "2i", 0.3013, 0.3662, 0.8897], ["O", "2i", 0.4762, 0.1862, 0.8936], ["N", "2i", 0.1175, 0.9728, 0.2353], ["N", "2i", 0.1655, 0.889, 0.4613], ["N", "2i", 0.2152, 0.5479, 0.4871], ["N", "2i", 0.3183, 0.4442, 0.5379], ["N", "2i", 0.4259, 0.4981, 0.6791], ["H", "2i", 0.0128, 0.2168, 0.7345], ["H", "2i", 0.018, 0.7545, 0.5535], ["H", "2i", 0.046, 0.299, 0.082], ["H", "2i", 0.067, 0.489, 0.301], ["H", "2i", 0.128, 0.503, 0.84], ["H", "2i", 0.162, 0.269, 0.998], ["H", "2i", 0.1781, 0.8553, 0.6767], ["H", "2i", 0.3014, 0.159, 0.326], ["H", "2i", 0.309, 0.04, 0.936], ["H", "2i", 0.312, 0.915, 0.009], ["H", "2i", 0.3553, 0.0655, 0.5765], ["H", "2i", 0.3584, 0.5459, 0.1544], ["H", "2i", 0.4252, 0.6723, 0.2929], ["H", "2i", 0.4464, 0.6958, 0.811]]}}, "measured": ["Measured at an unlisted temperature: a = 7.788 Å, b = 9.038 Å, c = 9.190 Å, α = 94.47°, β = 107.49° and γ = 95.27° (Yu et al., CrystEngComm, 2016; COD 7223923). The relaxed volume is 6.0% smaller. In the measured cell, the relaxed fractional coordinates put every atom but H within 0.15 Å of its measured place, and every H within 0.31 Å. A measured place of H is often rough, above all where it was found with X-rays, which hardly see H and put it too near the atom that it is bonded to."], "notes_on_the_results": {"notes": ["DFT reaches this structure both by itself and after a learned potential has taken the relaxation's first steps. No distortion of lower symmetry was looked for, except any that an order of spins or orbitals brings, so the crystal may be unstable against one.", "Its volume ends 6% smaller than in the measured structure from which it began. The calculation leaves out thermal and zero-point expansion.", "The strongest bonds, judged by their lengths, form separate ZnC₁₆O₈N₁₀H₂₄ and H₂O groups, and the shortest contact between those is O–H at 1.65 Å. Between atoms other than H it is O–O at 2.62 Å.", "No moments survive from a start with parallel spins.", "The band gap is direct, at the zone-boundary point k = (0.5, 0, −0.5). The valence bands are as high at the zone-boundary point k = (0.5, −0.5, 0), to within 0.01 eV. Here k is in the reciprocal axes of the conventional cell."]}, "run_times": {"relaxation_and_ground_state": ["The learned potential PET-MAD, first guess at the structure, which DFT may not use (65 atoms): 51 s on 4 vCPUs (AMD EPYC).", "r²SCAN+rVV10 single point, 2 runs (65 atoms, 18 k-points, spin-polarised): 13 to 16 s each on 16 vCPUs (AMD EPYC).", "r²SCAN+rVV10 relaxation, 4 runs (65 atoms): from 25 s (72 k-points, 2 steps) to 47 s (18 k-points, 14 steps) on 16 vCPUs (AMD EPYC), summing to 2.2 min.", "r²SCAN+rVV10 single point with band energies, 2 runs (65 atoms, 18 k-points): 23 s (bands at 78 k-points) and 23 s (bands at 47 k-points) on 16 vCPUs (AMD EPYC).", "Together these used 59 vCPU-minutes."]}}